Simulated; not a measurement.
{"material": "amorphous Si₆₄N₃₆ at 2.818 g/cm³", "nominal_atomic_percent": {"N": 36.0, "Si": 64.0}, "how_its_cells_were_made": "Learned potentials (NEPs) cooled 6 melts of about 100 atoms (starting temperature 3100 to 3600 K) at 5.4 to 24 K/ps, at the stated density. Of several coolings of each, the amorphous one of lowest energy was annealed by the learned potential PET-MAD. The amorphous ones were 6 from NEP89. VASP, in r²SCAN+rVV10 without spin, then relaxed each glass's atoms at 0 K. Springs hindered gas molecules from forming while it was hot. The density is an input. So fast a quench leaves far more dangling bonds than a real film has, and the composition may really crystallise or unmix.", "cell": "Number 2 of 6. One cell's values scatter about the glass's.", "atoms_in_the_cell": {"N": 36, "Si": 64}, "structure": {"method": "A learned potential's quench, last relaxed in r²SCAN+rVV10 by our DFT code.", "cubic_cell_side_angstrom": 11.069, "positions_angstrom": {"N": [[11.03, 9.86, 7.79], [7.35, 2.66, 1.56], [3.63, 4.41, 7.54], [8.23, 3.22, 10.02], [5.32, 7.17, 1.03], [0.76, 4.98, 7.08], [0.95, 0.7, 10.12], [11.05, 8.18, 4.25], [5.55, 2.29, 10.58], [1.72, 9.1, 9.93], [9.33, 7.08, 0.19], [11.02, 3.26, 9.64], [6.37, 3.6, 8.16], [9.32, 6.58, 2.86], [0.79, 5.59, 3.66], [3.76, 0.18, 10.41], [9.22, 3.78, 7.42], [7.14, 4.94, 5.85], [2.77, 2.83, 10.18], [4.33, 1.77, 8.09], [5.18, 3.09, 5.66], [6.03, 5.03, 10.49], [9.5, 1.13, 8.9], [2.39, 3.6, 5.23], [3.43, 1.07, 5.52], [2.53, 6.82, 8.4], [7.39, 5.4, 1.92], [10.95, 7.33, 8.79], [9.61, 1.35, 0.61], [1.71, 2.27, 7.65], [2.71, 10.55, 7.54], [10.67, 3.54, 4.88], [6.34, 11.04, 0.71], [9.74, 4.29, 0.91], [9.67, 6.03, 5.58], [10.12, 9.74, 10.42]], "Si": [[2.61, 3.92, 0.46], [1.33, 2.25, 9.39], [3.24, 7.54, 4.3], [9.48, 8.77, 0.69], [4.2, 4.36, 2.1], [9.33, 2.81, 3.96], [1.25, 10.11, 6.68], [10.28, 0.44, 10.32], [4.59, 10.87, 5.09], [9.94, 9.54, 4.71], [9.5, 2.86, 8.88], [7.69, 8.74, 8.05], [1.0, 6.68, 7.57], [5.82, 5.51, 1.04], [6.86, 8.49, 5.91], [1.36, 8.04, 5.56], [5.99, 4.31, 4.75], [4.31, 9.78, 7.16], [2.07, 10.06, 1.98], [7.4, 3.79, 2.91], [9.72, 6.42, 9.66], [7.82, 6.53, 8.42], [2.15, 10.61, 10.71], [0.14, 9.0, 9.25], [4.73, 5.92, 3.76], [6.23, 10.51, 8.43], [2.98, 1.13, 7.19], [4.02, 6.08, 7.83], [1.87, 2.64, 2.27], [4.82, 8.0, 10.65], [0.39, 8.44, 2.31], [4.1, 1.79, 9.82], [8.77, 2.86, 0.54], [9.08, 5.82, 1.37], [4.92, 3.23, 7.36], [10.47, 6.48, 4.09], [6.96, 10.77, 4.98], [0.89, 0.69, 2.98], [7.52, 6.72, 3.24], [4.03, 9.47, 3.25], [4.21, 2.11, 2.6], [9.81, 1.03, 2.35], [6.02, 1.63, 1.07], [8.34, 0.52, 7.75], [7.94, 6.42, 5.46], [1.56, 5.92, 0.25], [9.46, 9.67, 7.0], [2.57, 7.58, 9.99], [7.33, 9.69, 1.35], [3.77, 2.57, 4.79], [1.74, 6.55, 2.48], [8.74, 1.19, 5.61], [2.09, 3.86, 6.92], [5.29, 10.36, 10.53], [8.38, 10.45, 3.2], [5.76, 6.33, 9.34], [1.14, 3.94, 4.08], [6.54, 3.52, 9.87], [10.33, 4.54, 6.28], [10.81, 4.68, 10.6], [5.9, 8.16, 2.35], [0.08, 0.41, 5.16], [7.62, 4.51, 7.4], [4.64, 7.7, 6.25]]}}, "density": {"method": "It's an input.", "g_per_cm3": 2.82}, "pressure": {"method": "The static pressure at that density, in r²SCAN+rVV10 by our DFT code.", "known_error": "It was within 1.5 GPa of VASP's in 19 films. It depends on the quench, and isn't a prediction of a deposited film's stress.", "gpa": 1.9}, "thermal_conductivity": {"method": "Calculated by the harmonic theory of Allen and Feldman, in r²SCAN+rVV10 without spin, by our plane-wave PAW DFT code. That relaxed the cell's atoms again at its volume, to 0.003 eV/Å, and found its force constants by perturbation theory, at 500 eV and the k-point (¼, ¼, ¼). They were interpolated to 4×4×4 wavevectors, with the long-ranged forces of the Born charges. A mode's diffusivity sums its couplings to the others by the heat flux, and we gave that sum's delta function a Gaussian's standard deviation of 1.5 meV, which is four spacings of the lower half of the modes. The modes have Bose–Einstein statistics, and the structure is frozen at every temperature. Anharmonicity, the long free paths of sound waves, any electrons' heat and a film's interfaces are left out.", "known_error": "It failed its check, and can read far too low. For 17 films of silicon nitride, silicon and carbon at room temperature, it gave a median 0.7 of the measured value, and 0.4 to 1.0 for eight in ten. It told them apart no better than one constant does. Hydrogenated silicon came out at a third of the measured value, and a bulk diamond-like carbon at under a tenth. Three carbon films read 0.8 to 1.5 at room temperature, and 0.4 to 0.9 at 100 K.", "cautions": ["Some of these results are doubtful; see the notes after them."], "at_300_k_w_per_m_k": 1.02, "along_x_y_and_z_at_300_k_w_per_m_k": [1.09, 0.987, 0.98], "by_temperature_w_per_m_k": {"100 K": 0.45, "150 K": 0.681, "200 K": 0.839, "250 K": 0.946, "300 K": 1.02, "400 K": 1.11, "500 K": 1.16, "600 K": 1.19}, "notes_on_the_results": {"cautions": ["In this cell, halving or doubling the Gaussian changes the value at 100 K by 15%."]}}, "dielectric_response": {"method": "Perturbation theory in r²SCAN+rVV10 by our DFT code, on a shifted 2×2×2 mesh, with the ions' part from the harmonic modes at Γ. One soft mode can dominate that part in a cell.", "known_error": "These weren't checked against measurements, and defect levels in a quenched cell's gap can inflate them. In 16 cells the electronic constant was a median 7% above that of a method in VASP, and the static one 11%.", "electronic_dielectric_constant": 10.3, "static_dielectric_constant": 14.2, "mean_born_charges_e": {"N": -3.16, "Si": 1.78}}, "run_times": ["r²SCAN+rVV10 relaxation, perturbation theory with a field and Allen–Feldman sums in our DFT code (100 atoms): 820 s on 16 vCPUs (AMD EPYC)."]}